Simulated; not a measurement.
{"material": "amorphous SiO₂/largely crystalline HfO₂ with an oxide layer of 75% Sr and 25% Ho", "family": "dipole layers between amorphous silica and largely crystalline hafnia", "design": {"dopant": "Sr", "codopant": "Ho", "share": 25}, "added_cations_1e14_per_cm2": {"Ho": 1.81, "Sr": 5.44}, "method": "Learned potentials made this structure. NEP89 quenched the two films, and PET-MAD relaxed them, and then, with every mass set to 25 u, melted the middle of the stack at 5000 K, held it at 3200 K for 4.5 ps, cooled it to 1400 K in 9 ps and then to 100 K, and relaxed it. r²SCAN in our DFT code at 500 eV (PAW, Γ point, dipole correction) then relaxed it for up to 12 steps, towards 0.12 eV/Å. Atoms tagged 0 stayed where the potentials put them, and those tagged 2 moved as one body. The undoped stacks' and crystalline oxides' values were calculated beforehand in our DFT code, with the same PAW files. A threshold shift is the vacuum step of a blank, which is the same stack with a layer of HfO₂, less this stack's. The learned potential is poor for open 4f shells, so it melted Y in place of Ho, and only the DFT relaxation tells the two apart. There Ho is trivalent, with its 4f electrons held in the core, so their levels are left out of the gap.", "check_against_measurements": "This method missed its check: for six elements, differences between mean shifts were 0.32 V off, where 0.25 was allowed and predicting no change gives 0.44. That supports a large change's direction, and not its size. The other quantities are unchecked. No measured shift was compared for Ho. Measured with Sr alone, in other stacks: the most negative of five caps of unknown dose (Kirsch et al., Applied Physics Letters, 2008), whose shifts were 0.25 to 0.6 V in size (Sivasubramani et al., VLSI Symposium 2007).", "limits": "There is no silicon channel, gate metal or fixed charge, and the layer was put at the interface by hand. The potentials have no explicit long-range electrostatics. PET-MAD's energies favour large dipoles more than r²SCAN's do, so it probably exaggerates differences between layers. The slab's free faces can set its gap. The melt's height is fixed by an assumed volume for each oxide, which the added thickness mostly repeats.", "note": "This is one small glass. Its step scatters from glass to glass by 0.6 to 1.2 V, depending on the layer, so only the mean of many is a prediction. A state's shares are as our DFT code divides it among the atoms, and another division would give other shares.", "caution": "Some of these results are doubtful; see the notes after them.", "zero_of_the_shifts": "The blank only adds HfO₂ to HfO₂, which should shift nothing, yet its vacuum step lies 0.26 ± 0.05 V from that of the stack with no layer, for an unknown cause. So the zero of these shifts is unsure by about that much, and those from the blank were mostly more negative than the measured ones.", "threshold_shift_of_all_cells_V": {"mean": -0.954, "standard_error": 0.081, "cells": 128, "mean_from_the_stack_with_no_layer": -0.689}, "r2SCAN": {"vacuum_step_hafnia_less_silica_eV": -0.614, "slab_gap_eV": 4.279, "highest_filled_state_shares": {"Si": 0.0, "O": 0.93, "Hf": 0.05, "Sr": 0.01, "Ho": 0.0}, "lowest_empty_state_shares": {"Si": 0.1, "O": 0.66, "Hf": 0.09, "Sr": 0.12, "Ho": 0.03}, "threshold_shift_V": -1.17, "largest_force_left_eV_per_angstrom": 0.065, "dopants": {"Ho": {"effective_coordination_number": 5.06, "oxygen_bond_angstrom": 2.211, "share_of_its_oxygens_on_Si": 0.4, "share_of_its_oxygens_on_Hf": 0.6}, "Sr": {"effective_coordination_number": 4.95, "oxygen_bond_angstrom": 2.498, "share_of_its_oxygens_on_Si": 0.52, "share_of_its_oxygens_on_Hf": 0.64}}, "Si_O_Si_bridges": 42, "oxygens_on_one_Si": 12, "O_O_bonds": 0}, "structure_from_the_learned_potentials": {"cell_angstrom": [10.5, 10.5, 29.0], "elements": "Si Si Si O O Si O Si O O O O O Si O Si O Si O O O Si O O Si O O O O O Si Si Si O Si Si O Si O O O O Si O Si O O O O O Si Si O O O Si Si O O O Si O O Si O O O O O O O O O O Hf O Hf Hf Hf O O Hf O O O O O O Hf Hf O Hf Hf O O Hf Hf O O Hf Hf Hf O O O Hf O Hf O Hf Hf O O O O O Hf O O Hf O O O O O O O O O O Hf O O O O O Hf O O Hf O O O Hf Sr Sr O Sr Ho O Ho O O Sr O O O Sr Sr O O", "tags": "01111111100001010101110111110010001100111110011111000000000100001001011121112222112112211221212212122121211122121112112211112121121122212122222111111111111111111", "positions_angstrom": [[6.223, 4.49, 6.458], [6.46, 2.048, 11.228], [9.167, 2.211, 10.701], [3.848, 4.663, 8.852], [8.897, 6.183, 12.202], [2.57, 5.244, 9.702], [1.154, 4.871, 9.026], [10.41, 6.717, 12.378], [10.326, 1.604, 11.611], [4.187, 0.811, 5.808], [7.568, 8.087, 5.91], [6.368, 3.982, 7.986], [7.666, 4.291, 5.71], [3.808, 8.612, 11.78], [9.73, 7.758, 7.391], [4.011, 0.995, 11.885], [4.166, 2.169, 8.002], [8.878, 8.402, 14.354], [9.373, 4.705, 7.645], [9.816, 3.598, 10.13], [1.715, 0.102, 15.756], [1.657, 10.15, 17.349], [4.89, 8.663, 6.263], [6.81, 0.519, 10.673], [7.481, 7.007, 12.26], [5.846, 5.768, 9.893], [7.35, 7.658, 10.765], [8.372, 7.414, 15.562], [3.679, 10.112, 8.101], [10.27, 10.38, 7.118], [7.54, 0.255, 9.199], [9.988, 9.17, 8.132], [6.169, 7.696, 6.718], [6.127, 0.39, 8.283], [6.066, 7.37, 9.851], [5.408, 4.36, 9.236], [9.416, 6.224, 5.361], [9.2, 7.764, 5.856], [5.729, 3.14, 10.276], [2.511, 6.893, 9.612], [5.373, 1.829, 12.436], [0.38, 7.538, 11.033], [1.55, 8.138, 10.032], [8.571, 9.499, 8.809], [10.389, 3.931, 8.657], [4.838, 8.152, 10.598], [8.625, 1.497, 9.322], [7.903, 2.612, 11.669], [2.722, 4.6, 11.178], [9.108, 1.909, 17.732], [9.216, 4.729, 6.015], [3.746, 9.859, 6.481], [6.428, 7.874, 8.342], [5.076, 3.48, 5.853], [2.205, 9.547, 5.941], [0.645, 10.102, 5.785], [0.906, 2.618, 6.116], [0.977, 9.071, 8.752], [0.717, 1.18, 5.313], [2.7, 1.658, 12.444], [3.995, 2.358, 6.382], [5.842, 6.102, 6.42], [2.51, 2.918, 5.99], [4.596, 0.791, 8.764], [4.166, 0.918, 10.292], [0.59, 2.769, 7.736], [10.373, 3.712, 5.439], [2.439, 9.109, 10.994], [10.183, 8.895, 5.09], [6.324, 6.11, 12.823], [7.768, 8.344, 13.182], [4.279, 10.019, 12.531], [9.858, 4.668, 22.088], [2.45, 5.675, 15.561], [6.943, 6.138, 16.284], [8.073, 4.548, 15.974], [1.109, 0.532, 22.381], [6.358, 8.441, 23.478], [2.854, 3.194, 23.48], [6.358, 9.915, 22.089], [4.407, 3.282, 20.003], [1.329, 4.676, 18.421], [6.358, 1.942, 21.895], [4.449, 8.348, 19.639], [2.584, 8.886, 17.854], [4.606, 1.898, 23.853], [1.108, 1.903, 23.853], [4.2, 0.609, 20.025], [5.858, 4.422, 19.619], [9.858, 3.196, 23.48], [2.859, 9.918, 22.094], [9.782, 6.747, 19.733], [6.355, 3.193, 23.48], [7.969, 5.991, 20.29], [1.108, 7.151, 23.854], [9.861, 8.445, 23.482], [4.557, 9.939, 18.403], [2.858, 1.945, 21.895], [8.67, 8.386, 19.441], [4.608, 0.531, 22.38], [4.606, 5.779, 22.373], [7.607, 3.041, 17.228], [6.361, 7.191, 21.891], [3.674, 3.094, 15.39], [8.104, 1.898, 23.851], [10.118, 9.846, 19.797], [4.879, 6.034, 20.27], [2.831, 2.089, 19.724], [8.109, 7.148, 23.847], [1.107, 5.784, 22.377], [6.515, 7.777, 19.76], [1.104, 4.345, 23.907], [9.176, 9.878, 14.838], [1.066, 0.656, 20.289], [2.921, 6.023, 18.201], [4.606, 4.339, 23.901], [1.9, 2.349, 16.09], [2.91, 3.42, 17.835], [9.864, 1.947, 21.896], [2.859, 8.443, 23.48], [6.44, 9.544, 18.764], [0.973, 2.607, 14.328], [10.196, 5.858, 18.018], [8.558, 0.537, 20.23], [8.106, 4.34, 23.902], [7.584, 3.443, 19.26], [9.86, 9.917, 22.093], [0.593, 3.601, 16.843], [6.665, 6.823, 18.068], [6.357, 4.665, 22.088], [2.698, 7.364, 19.684], [0.864, 8.243, 19.89], [4.609, 7.146, 23.847], [2.857, 7.194, 21.893], [9.869, 7.197, 21.894], [1.059, 3.235, 19.737], [8.107, 5.78, 22.376], [1.181, 5.834, 20.243], [2.855, 4.667, 22.092], [8.108, 0.529, 22.38], [4.61, 9.588, 23.905], [8.107, 9.589, 23.906], [1.11, 9.593, 23.91], [3.863, 4.776, 16.587], [4.183, 5.344, 13.134], [5.084, 1.065, 14.912], [4.743, 9.79, 16.417], [8.142, 10.204, 17.086], [9.457, 2.492, 19.8], [0.125, 9.992, 17.834], [1.202, 3.331, 12.26], [3.496, 7.609, 12.97], [0.728, 5.436, 12.879], [10.437, 5.32, 15.331], [10.318, 7.795, 13.68], [2.481, 0.976, 17.9], [5.116, 6.115, 15.548], [3.392, 7.991, 15.461], [0.568, 0.208, 13.527], [5.775, 4.382, 17.55], [6.681, 1.582, 16.428]]}, "structure_after_r2SCAN": {"cell_angstrom": [10.5, 10.5, 29.0], "elements": "Si Si Si O O Si O Si O O O O O Si O Si O Si O O O Si O O Si O O O O O Si Si Si O Si Si O Si O O O O Si O Si O O O O O Si Si O O O Si Si O O O Si O O Si O O O O O O O O O O Hf O Hf Hf Hf O O Hf O O O O O O Hf Hf O Hf Hf O O Hf Hf O O Hf Hf Hf O O O Hf O Hf O Hf Hf O O O O O Hf O O Hf O O O O O O O O O O Hf O O O O O Hf O O Hf O O O Hf Sr Sr O Sr Ho O Ho O O Sr O O O Sr Sr O O", "tags": "01111111100001010101110111110010001100111110011111000000000100001001011121112222112112211221212212122121211122121112112211112121121122212122222111111111111111111", "positions_angstrom": [[6.223, 4.49, 6.458], [6.463, 2.057, 11.193], [9.177, 2.236, 10.725], [3.86, 4.658, 8.776], [8.978, 6.21, 12.191], [2.602, 5.254, 9.641], [1.163, 4.86, 9.023], [10.49, 6.758, 12.277], [10.352, 1.694, 11.655], [4.187, 0.811, 5.808], [7.568, 8.087, 5.91], [6.368, 3.982, 7.986], [7.666, 4.291, 5.71], [3.84, 8.628, 11.745], [9.73, 7.758, 7.391], [4.02, 1.021, 11.874], [4.166, 2.169, 8.002], [9.076, 8.527, 14.202], [9.373, 4.705, 7.645], [9.788, 3.622, 10.115], [2.223, 0.321, 15.601], [2.218, 10.417, 17.202], [4.89, 8.663, 6.263], [6.819, 0.517, 10.673], [7.55, 7.004, 12.239], [5.806, 5.791, 9.888], [7.399, 7.654, 10.74], [8.816, 7.564, 15.491], [3.679, 10.112, 8.101], [10.27, 10.38, 7.118], [7.545, 0.257, 9.201], [9.988, 9.17, 8.132], [6.169, 7.696, 6.718], [6.127, 0.39, 8.283], [6.091, 7.384, 9.857], [5.403, 4.379, 9.226], [9.416, 6.224, 5.361], [9.2, 7.764, 5.856], [5.724, 3.154, 10.258], [2.576, 6.899, 9.496], [5.383, 1.844, 12.403], [0.401, 7.448, 10.857], [1.594, 8.11, 9.963], [8.571, 9.499, 8.809], [10.389, 3.931, 8.657], [4.892, 8.24, 10.561], [8.644, 1.488, 9.352], [7.892, 2.625, 11.666], [2.784, 4.638, 11.121], [9.693, 2.118, 17.569], [9.216, 4.729, 6.015], [3.746, 9.859, 6.481], [6.428, 7.874, 8.342], [5.076, 3.48, 5.853], [2.205, 9.547, 5.941], [0.645, 10.102, 5.785], [0.906, 2.618, 6.116], [0.977, 9.071, 8.752], [0.717, 1.18, 5.313], [2.695, 1.73, 12.304], [3.995, 2.358, 6.382], [5.842, 6.102, 6.42], [2.51, 2.918, 5.99], [4.596, 0.791, 8.764], [4.202, 0.898, 10.288], [0.59, 2.769, 7.736], [10.373, 3.712, 5.439], [2.446, 9.063, 10.973], [10.183, 8.895, 5.09], [6.381, 6.084, 12.715], [7.826, 8.333, 13.187], [4.232, 10.046, 12.533], [10.491, 5.017, 21.932], [2.937, 5.843, 15.469], [7.42, 6.27, 16.229], [8.596, 4.707, 15.846], [1.742, 0.882, 22.225], [6.991, 8.791, 23.322], [3.487, 3.544, 23.324], [6.991, 10.265, 21.932], [5.021, 3.625, 19.861], [1.941, 5.003, 18.302], [6.99, 2.292, 21.739], [5.042, 8.67, 19.507], [3.152, 9.172, 17.728], [5.239, 2.248, 23.697], [1.741, 2.253, 23.697], [4.809, 0.947, 19.817], [6.515, 4.721, 19.519], [10.491, 3.546, 23.324], [3.492, 10.267, 21.938], [10.388, 7.079, 19.587], [6.988, 3.543, 23.323], [8.602, 6.295, 20.147], [1.741, 7.501, 23.697], [10.494, 8.795, 23.326], [5.18, 10.23, 18.25], [3.491, 2.295, 21.738], [9.269, 8.706, 19.299], [5.24, 0.881, 22.223], [5.238, 6.129, 22.217], [8.161, 3.228, 17.137], [6.994, 7.541, 21.735], [4.15, 3.333, 15.231], [8.737, 2.248, 23.695], [10.713, 10.166, 19.668], [5.546, 6.359, 20.118], [3.439, 2.414, 19.563], [8.742, 7.498, 23.69], [1.74, 6.134, 22.221], [7.101, 8.052, 19.633], [1.737, 4.695, 23.75], [9.346, 10.038, 14.609], [1.666, 0.997, 20.116], [3.551, 6.319, 18.06], [5.239, 4.689, 23.745], [2.38, 2.616, 15.975], [3.484, 3.686, 17.724], [10.497, 2.297, 21.74], [3.492, 8.793, 23.324], [7.036, 9.808, 18.613], [1.318, 2.839, 14.281], [10.823, 6.2, 17.874], [9.164, 0.872, 20.091], [8.739, 4.69, 23.746], [8.249, 3.738, 19.123], [10.493, 10.267, 21.937], [1.13, 3.868, 16.806], [7.259, 7.046, 17.981], [6.99, 5.014, 21.932], [3.292, 7.699, 19.519], [1.468, 8.58, 19.768], [5.242, 7.496, 23.69], [3.49, 7.544, 21.737], [10.501, 7.547, 21.738], [1.681, 3.581, 19.637], [8.74, 6.129, 22.219], [1.799, 6.177, 20.087], [3.488, 5.017, 21.935], [8.74, 0.879, 22.224], [5.243, 9.938, 23.749], [8.739, 9.939, 23.749], [1.743, 9.943, 23.754], [4.414, 5.018, 16.479], [4.237, 5.318, 13.115], [5.624, 1.293, 14.866], [5.284, 9.988, 16.262], [8.709, 10.398, 16.984], [10.125, 2.772, 19.61], [0.69, 10.241, 17.689], [1.254, 3.424, 12.212], [3.61, 7.595, 12.915], [0.844, 5.523, 12.828], [10.888, 5.584, 15.316], [10.472, 7.967, 13.439], [2.986, 1.281, 17.72], [5.614, 6.373, 15.481], [3.934, 8.208, 15.326], [0.86, 0.321, 13.501], [6.355, 4.628, 17.429], [7.122, 1.758, 16.498]]}, "notes_on_the_results": {"known_limit": "Where our DFT code holds a lanthanide's 4f shell in the core, it uses pslibrary's PAW files with an added f projector. That projector was set by agreement with VASP, so a repeat in VASP isn't wholly independent. "}, "run_times": ["melt and quench of 2 cells with the learned potential PET-MAD, 64 runs (161 atoms): 2,515 to 6,656 s each on 4 vCPUs (AMD EPYC, Intel Xeon).", "r²SCAN relaxation in our DFT code, 128 runs (161 atoms): 128 to 1,848 s each on 16 vCPUs (AMD EPYC, Intel Xeon).", "HSE06 single point in our DFT code, 4 runs (161 atoms): 502 to 836 s each on 16 vCPUs (AMD EPYC, Intel Xeon)."]}